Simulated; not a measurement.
{"formula": "K2IrH6", "space_group": "Fm-3m", "property": "effective masses", "method": {"name": "r²SCAN without spin–orbit coupling or phonons, as the bare bands' conductivity masses, averaged over each edge's carriers at 300 K", "program": "The DFT code and BoltzTraP2 26.3.1"}, "notes": ["The distance to the next band is the least at one k-point, among the states within 0.1 eV of the edge.", "The masses are averaged over magnetic domains.", "A density-of-states mass is that of one band with both spins which would hold as many carriers.", "Spin–orbit coupling on its heavy atoms can change the masses markedly.", "The moments are held in their order, which a real crystal may have lost at 300 K. Another order, even of nearly the same energy, can halve or double a heavy mass.", "Values are capped at 50 mₑ. A heavier mass is only rough, and the interpolation's noise can make it far too light.", "The remaining notes are on the crystal's structure and ground state.", "With spin–orbit coupling a gap in r²SCAN is usually too narrow, so it needn't be nearer the real one than the gap without.", "The magnetic orders were compared without spin–orbit coupling, which is strong on Ir, and can change which is lowest.", "r²SCAN can choose the wrong magnetic order, or give one to a crystal that really has none."], "caution": "Some of these results are doubtful; see the notes after them.", "values": {"electron_mass_mₑ": 6.0, "electron_density_of_states_mass_mₑ": 2.9, "effective_density_of_conduction_states_at_300_K_per_cm3": 1.2e+20, "conduction_bottom_at": "X", "distance_to_the_next_conduction_band_of_its_spin_eV": 3.82, "distance_to_the_conduction_bottom_of_the_other_spin_eV": 3.54, "hole_mass_mₑ": "over 50", "hole_density_of_states_mass_mₑ": 40, "effective_density_of_valence_states_at_300_K_per_cm3": 6.4e+21, "valence_top_at": "X", "distance_to_the_next_valence_band_of_its_spin_eV": 0.0, "distance_to_the_valence_top_of_the_other_spin_eV": 0.09}, "structure": {"cell": {"a": 8.185}, "sites": [["K", "8c", 0.25, 0.25, 0.25], ["Ir", "4a", 0, 0, 0], ["H", "24e", 0.2052, 0, 0]], "relaxed_in": "r²SCAN", "starting_structure": "a calculated one, made by putting other elements into a structure from the Materials Project or the Crystallography Open Database and relaxing it with the learned potential PET-OMat"}, "ground_state": {"method": "r²SCAN", "program": "dft", "energy_above_hull_meV_per_atom": 189, "magnetic_order": "ferromagnetic", "kind_of_order_is_decided_in_this_method": false}, "notes_on_the_results": {"notes": ["The valence band comes within 0.02 eV of its top at X too.", "Holes, whose edge lies at X: 62 mₑ in all directions. Their band comes within 0.02 eV of that edge at X, where the gap counts as direct. Their density-of-states mass, that of one band with both spins which would hold as many carriers as all their valleys do, is 40.4 mₑ. At the edge's own wavevector, the next band of its spin lies 0.13 eV lower. Among the states within 0.1 eV of the edge, that vertical distance falls to zero. The other spin's edge lies about 0.09 eV lower.", "HSE06 puts the valence top at L, so the holes' masses may differ from these.", "The gap of these bands, 0.75 eV, is well under HSE06's, 2.03, so their edges may be other states than the real ones, or have other shapes.", "The remaining notes are on the crystal's structure and ground state.", "The magnetic order is undecided, since the lowest states are too close to rank with confidence.", "The gap depends on the order: in r²SCAN and on the same k-points, another state, with opposed spins and no net moment, has a gap that is 0.09 eV wider.", "A distortion to a lower symmetry strains the crystal by up to 2.8% and shifts atoms by up to 0.06 Å, which is averaged out in the structure that is given.", "Without a U, the gap in r²SCAN of a compound with moments on an open d shell can be several times too narrow."], "on_the_method": {"known_error": "We have no test on magnets or on bands as narrow as its electrons' and holes', whose masses depend strongly on the functional, and whose real carriers often hop as small polarons."}}, "run_times": {"this_property": ["r²SCAN single point with band energies (9 atoms, 7×7×7 k-mesh, bands at 48 k-points, spin-polarised): 13 s on 4 vCPUs (Intel Xeon).", "r²SCAN single point with band energies, 4 runs (9 atoms, 7×7×7 k-mesh, spin-polarised): from 9 s (bands at 124 k-points) to 15 s (bands at 320 k-points) on 16 vCPUs (Intel Xeon), summing to 53 s.", "BoltzTraP2, band interpolation and Boltzmann transport (9 atoms, 10 bands, 389 irreducible k-points): 9 s on 4 vCPUs (AMD EPYC).", "Together these used 16 vCPU-minutes."]}}